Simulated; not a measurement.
{"reaction": "[VO₂(H₂O)₄]⁺ + C₂H₅NO₂ ⇌ [VO(C₂H₅NO₂)(OH)₂(H₂O)₂]⁺ + H₂O", "what": "Exchange of hydroxide, oxide or water for C₂H₅NO₂, to give V(V) with 1 × glycinate, at a net charge of +1", "ligand": {"name": "glycinate", "as_a_neutral_molecule": "C₂H₅NO₂", "SMILES_without_its_movable_protons,_and_with_its_donors_numbered": "[NH2:1]CC([O-:2])=[O:3]"}, "about": "An equilibrium in water at 25 °C and infinite dilution, of the sort that decides what wet etches, cleans and polishes dissolve and keep in solution. A complex here has one central atom, and is given in its lowest form found, with whatever number of bound waters that has. Ions and ligands are crossed to fill series, so many of these species would really precipitate, polymerise or react further, or form too slowly to be seen, and none of that is considered.", "series": ["Exchange of hydroxide, oxide or water for C₂H₅NO₂, to give M(V) with 1 × glycinate, at a net charge of +1", "Exchange of hydroxide, oxide or water for L, with a charge of 0, to give V(V) with 1 × L, at a net charge of +1", "Exchange of hydroxide, oxide or water for C₂H₅NO₂, to give V(V) with n × glycinate, at a net charge of +1", "Exchange of hydroxide, oxide or water for C₂H₅NO₂, to give V(V) with 1 × glycinate, at a net charge of q"], "method": {"solvent": "There are two models of the water, both inside a continuum. The fuller one gives each solute 12 explicit outer waters, beyond any that are bound to its centre. The other has no outer waters. The continuum has no hydrogen bonds, and hydrates small or highly charged ions too weakly, so without outer waters a reaction that neutralises charge is often too favourable by many powers of ten.", "structures": "The learned potential OrbMol-v2, with a cheap continuum and corrections from DFT, searched the number of bound waters, the donors, the protons' places, the shape and the conformation. The lowest forms were then relaxed in B3LYP-D4 by PySCF, in C-PCM water with SMD's radii, with def2-SVP on H to F, def2-TZVP on heavier atoms (less the main groups' f functions), and diffuse functions on N, chalcogens and halogens. They were ranked by their free energy in ωB97M-V, the main method, less 8 kJ/mol for each bound water, which is our estimate of its gain from outer waters. The lowest was given outer waters, as were any close second and any likely form with one or two more bound waters, which may last only among outer ones. The lowest of those was then taken, by that method and the potential's vibrations, or by DFT's own where those were in doubt. It's used in every method. The model with no outer waters uses the form from which that cluster was begun, which needn't be its own lowest. Except under its clusters, a species is described below as it is with no outer waters.", "outer_waters": "The learned potential searched about 250 arrangements of the outer waters on that form, and B3LYP-D4 relaxed the whole of the likeliest cluster in which the solute keeps its protons and ligands. Its vibrations are from one-sided differences of DFT's forces, less the potential's estimate of their anharmonic error. A solute X has the chemical potential of X(H₂O)₁₂, less that of (H₂O)₁₂ at a twelfth of the liquid's concentration. One minimum so stands for the liquid's many arrangements. Bound waters may come off as it relaxes, which leaves more than 12 outer ones, and those further ones are subtracted at water's own chemical potential. The solute's conformation isn't searched again among the waters, so it may keep an inner hydrogen bond that they would really open. A free ligand, or an ion with only water's ligands, usually has the mean of two or three independent searches. Any CCSD(T) value with outer waters is ωB97M-V's, plus what CCSD(T) changes in the reaction without them, in which each proton is for this counted as H₃O⁺ less H₂O. There is none if a species has another form among the waters.", "free_energies": "All methods share the terms for nuclear motion: a rigid rotor with B3LYP-D4's unscaled harmonic vibrations, from differences of its forces, with Grimme's free-rotor entropy for modes under about 100 cm⁻¹. Small imaginary wavenumbers, which waters' nearly free turns often give, count as real. The terms include the spin's multiplicity and the symmetry number, which for a complex and its clusters is that of its donors on the nearest ideal polyhedron, halved if it's chiral and its ligand isn't. A linear complex has the whole molecule's, if that is larger. Other forms, conformers and orbital degeneracy aren't counted. Solutes are at 1 mol/L, and water is the pure liquid.", "stand_ins": "So it searched again, with a closed-shell element standing in for the centre, for the outer waters of [VO₂(H₂O)₄]⁺, and for the outer waters of [VO(C₂H₅NO₂)(OH)₂(H₂O)₂]⁺. DFT relaxed both results with the real element, and the second was taken if it was clearly lower or a new form.", "energies": "Final energies are single points by PySCF, in the def2-TZVPD basis with density fitting, in SMD's continuum of water at 25 °C, with SMD18's radii for Br and I and at least 2 Å for each metal. Elements past Kr have def2's scalar-relativistic core potentials, and there is no other relativity, no spin–orbit coupling and no counterpoise correction. The second continuum is C-PCM, with 1.2 times the van der Waals radii (1.32 Å for H, and at least 2.4 Å for metals) and no surface tensions. The values in a vacuum are on the same structures. There most ions with two or more negative charges don't bind their last electrons, which only the basis holds in. CCSD(T) is a composite estimate of its basis limit in a vacuum, with ωB97M-V's solvation energy added: Hartree–Fock in quadruple zeta, MP2's correlation extrapolated from triple and quadruple zeta (both by PySCF), and Psi4's DLPNO-CCSD(T) less its local MP2 in triple zeta, with its normal cut-offs, but for a tight one on pairs and looser ones on triples. The bases are jun-cc-pV(n+d)Z for H, B to F and Al to Cl, cc-pwCVnZ for the d block, and aug-cc-pwCVnZ less its highest diffuse shell for the heavier p block, with core potentials from Cu on. The d block's outer cores and the heavier p block's d shells are correlated, and other cores are frozen. On 14 small reactions of ours, the local approximation was 0.014 eV (0.6% of their mean size) from canonical CCSD(T) on average, and at most 0.04 eV (3%), and bound every complex a little too weakly. The local approximation can err more for a metal's oxo ions than for other species. On seven such reactions it was within 0.04 eV of canonical CCSD(T) for four, and off by 1.0, 2.2 and 2.3 powers of ten for the rest, the last being for HMnO₄'s pKa with no outer waters, which it puts at −2.0 against the canonical −4.3 (about 50% off).", "water": "With outer waters, a water molecule's chemical potential is the step from (H₂O)₁₂ to (H₂O)₁₃, by the means of about 16 searches of each. Without them, it's that of one molecule in the continuum, at 55.34 mol/L.", "properties": "Charges, spins and Wiberg's bond orders are of ωB97M-V's orbitals in SMD, in intrinsic atomic orbitals that are built on the free atoms' Hartree–Fock orbitals. The frontier levels are that calculation's too, where the lowest empty one is often a diffuse state, and the dipole is about the centre of mass.", "tests": "Of 464 species that were searched again with twice the starts, 13 came out over 14 kJ/mol lower with outer waters, which is 2.5 powers of ten in a constant, and 13 as much higher. The largest fall was 25 kJ/mol. Of 925 searches of outer waters on ions that had several, 1 ended over 25 kJ/mol above their middle one, or the lower of two. Such a stray is left out, but wouldn't be noticed in a complex with a ligand, which nearly always has only one. In 189 reactions with no outer waters, ωB97M-V/def2-QZVPPD was 2.9 kJ/mol from the main method on average (4.2% of their free energies' mean size). In 189 reactions with no outer waters, ωB97M-V by Psi4 was 0.9 kJ/mol from the main method on average (1.3% of their free energies' mean size).", "runs": "The runs below include those on rival forms, whose warnings needn't apply to the forms that are used."}, "results": [{"model": "with 12 outer waters", "equation": "[VO₂(H₂O)₄]⁺ + C₂H₅NO₂ ⇌ [VO(C₂H₅NO₂)(OH)₂(H₂O)₂]⁺ + H₂O", "known_error": "We found too few measured constants of this sort to check it. As a rough guide, this is the check of our binding constants. Against 553 binding constants that were measured, or follow from measured constants, ωB97M-V's values with 12 outer waters were 2.5 powers of ten off on average (50% of their mean size), with a mean error of +1.8.", "scatter": "Independent searches of one solute's outer waters scatter by about 6 kJ/mol, which here is a standard deviation of about 1.3 in the value.", "log₁₀ K of exchange": {"ωB97M-V": 0.8, "PBE0-D3(BJ)": 0.2, "r²SCAN-D4": 0.4}}, {"model": "with no outer waters", "equation": "[VO₂(H₂O)₄]⁺ + C₂H₅NO₂ ⇌ [VO(C₂H₅NO₂)(OH)₂(H₂O)₂]⁺ + H₂O", "known_error": "We found too few measured constants of this sort to check it. As a rough guide, this is the check of our binding constants. Against 553 binding constants that were measured, or follow from measured constants, ωB97M-V's values with no outer waters were 9.3 powers of ten off on average (185% of their mean size), with a mean error of +9.3.", "log₁₀ K of exchange": {"ωB97M-V": 5.4, "PBE0-D3(BJ)": 6.0, "r²SCAN-D4": 7.1, "LC-ωPBE-D3(BJ)": 5.0}, "in_another_continuum": {"ωB97M-V in C-PCM": 9.7}}], "free_energy's_parts_kJ_per_mol": {"ωB97M-V energy in a vacuum": -176.2, "ωB97M-V SMD solvation": 135.3, "B3LYP-D4 nuclear motion, with spin and symmetry": 10.4, "total with no outer waters": -30.5, "ωB97M-V change to the model with outer waters": 25.8, "total with 12 outer waters": -4.8}, "species": [{"species": "[VO₂(H₂O)₄]⁺", "spin": "singlet", "coordination_number": 6, "shape": "distorted octahedral", "opposite_each_other": ["H₂O and H₂O", "H₂O and O", "H₂O and O"], "bonds_to_the_centre": [{"donor": "O", "B3LYP-D4_lengths_Å": [1.603, 1.603], "ωB97M-V_bond_orders": [1.93, 1.93]}, {"donor": "H₂O", "B3LYP-D4_lengths_Å": [2.057, 2.058, 2.253, 2.256], "ωB97M-V_bond_orders": [0.34, 0.34, 0.18, 0.18]}], "ωB97M-V_charges_e": {"V": 1.41, "H₂O, on average": 0.17, "O, on average": -0.55}, "most_positive_proton": {"on": "O", "ωB97M-V_charge_e": 0.45, "B3LYP-D4_bond_length_Å": 0.973}, "ωB97M-V_levels_eV": {"highest filled": -10.838, "lowest empty": -0.343}, "ωB97M-V_dipole_D": 14.75, "ωB97M-V_SMD_solvation_energy_kJ_per_mol": -408.0, "CCSD_T1_diagnostic": 0.0284, "B3LYP-D4_zero_point_energy_kJ_per_mol": 280.5, "symmetry_number": 2, "searched": {"relaxations by the learned potential": 264, "constitutions ranked by DFT": 20, "forms that DFT began to relax": 6}, "other_forms": [{"form": "[VO₂(H₂O)₃]⁺", "spin": "singlet", "shape": "trigonal bipyramidal", "donors": {"H₂O": 3, "O": 2}, "free_energy_above_it_with_no_outer_waters_kJ_per_mol": {"ωB97M-V": 1.6, "PBE0-D3(BJ)": -1.0, "r²SCAN-D4": 6.1, "LC-ωPBE-D3(BJ)": -2.3}}, {"form": "[VO(OH)₂(H₂O)]⁺", "spin": "singlet", "shape": "tetrahedral", "donors": {"O": 1, "H₂O": 1, "OH": 2}, "free_energy_above_it_with_no_outer_waters_kJ_per_mol": {"ωB97M-V": 14.8, "PBE0-D3(BJ)": 5.2, "r²SCAN-D4": 15.1, "LC-ωPBE-D3(BJ)": 8.6}}], "its_clusters_with_outer_waters": [{"hydrogen_bonds_given_to_the_outer_waters": 8, "hydrogen_bonds_taken_from_them": 4, "ωB97M-V_charge_on_them_e": 0.47, "B3LYP-D4_bonds_to_the_centre_Å": {"O": [1.614, 1.616], "H₂O": [2.021, 2.034, 2.223, 2.29]}, "ωB97M-V_chemical_potential_less_that_with_no_outer_waters_kJ_per_mol": -29.9}, {"hydrogen_bonds_given_to_the_outer_waters": 8, "hydrogen_bonds_taken_from_them": 4, "ωB97M-V_charge_on_them_e": 0.47, "B3LYP-D4_bonds_to_the_centre_Å": {"O": [1.613, 1.618], "H₂O": [2.015, 2.041, 2.238, 2.266]}, "ωB97M-V_chemical_potential_less_that_with_no_outer_waters_kJ_per_mol": -30.5}, {"hydrogen_bonds_given_to_the_outer_waters": 8, "hydrogen_bonds_taken_from_them": 3, "ωB97M-V_charge_on_them_e": 0.52, "B3LYP-D4_bonds_to_the_centre_Å": {"O": [1.615, 1.62], "H₂O": [2.019, 2.035, 2.179, 2.3]}, "ωB97M-V_chemical_potential_less_that_with_no_outer_waters_kJ_per_mol": -39.1}]}, {"species": "C₂H₅NO₂", "spin": "singlet", "the_ligands'_movable_protons_are_on": {"amine N": 1}, "most_positive_proton": {"on": "N", "ωB97M-V_charge_e": 0.39, "B3LYP-D4_bond_length_Å": 1.029}, "ωB97M-V_most_negative_donor's_charge_e": -0.76, "ωB97M-V_levels_eV": {"highest filled": -9.966, "lowest empty": 1.012}, "ωB97M-V_dipole_D": 15.44, "ωB97M-V_SMD_solvation_energy_kJ_per_mol": -195.6, "CCSD_T1_diagnostic": 0.016, "B3LYP-D4_zero_point_energy_kJ_per_mol": 213.5, "symmetry_number": 1, "searched": {"relaxations by the learned potential": 264, "constitutions ranked by DFT": 4, "forms that DFT began to relax": 11}, "its_clusters_with_outer_waters": [{"hydrogen_bonds_given_to_the_outer_waters": 3, "hydrogen_bonds_taken_from_them": 3, "ωB97M-V_charge_on_them_e": -0.06, "ωB97M-V_chemical_potential_less_that_with_no_outer_waters_kJ_per_mol": -8.4}, {"hydrogen_bonds_given_to_the_outer_waters": 2, "hydrogen_bonds_taken_from_them": 3, "ωB97M-V_charge_on_them_e": -0.11, "ωB97M-V_chemical_potential_less_that_with_no_outer_waters_kJ_per_mol": -5.4}, {"hydrogen_bonds_given_to_the_outer_waters": 3, "hydrogen_bonds_taken_from_them": 5, "ωB97M-V_charge_on_them_e": -0.12, "ωB97M-V_chemical_potential_less_that_with_no_outer_waters_kJ_per_mol": -6.4}]}, {"species": "[VO(C₂H₅NO₂)(OH)₂(H₂O)₂]⁺", "spin": "singlet", "coordination_number": 6, "shape": "distorted octahedral", "opposite_each_other": ["H₂O and O", "H₂O and OH"], "bonds_to_the_centre": [{"donor": "carboxyl O of C₂H₅NO₂", "B3LYP-D4_lengths_Å": [2.0], "ωB97M-V_bond_orders": [0.41]}, {"donor": "O", "B3LYP-D4_lengths_Å": [1.568], "ωB97M-V_bond_orders": [2.14]}, {"donor": "OH", "B3LYP-D4_lengths_Å": [1.787, 1.807], "ωB97M-V_bond_orders": [0.97, 0.91]}, {"donor": "H₂O", "B3LYP-D4_lengths_Å": [2.2, 2.35], "ωB97M-V_bond_orders": [0.24, 0.14]}], "ωB97M-V_charges_e": {"V": 1.49, "C₂H₅NO₂": 0.33, "O": -0.41, "H₂O, on average": 0.12, "OH, on average": -0.32}, "the_ligands'_movable_protons_are_on": {"amine N": 1}, "most_positive_proton": {"on": "O", "ωB97M-V_charge_e": 0.434, "B3LYP-D4_bond_length_Å": 0.971}, "ωB97M-V_levels_eV": {"highest filled": -10.658, "lowest empty": -0.745}, "ωB97M-V_dipole_D": 21.46, "ωB97M-V_SMD_solvation_energy_kJ_per_mol": -437.5, "CCSD_T1_diagnostic": 0.0265, "B3LYP-D4_zero_point_energy_kJ_per_mol": 427.9, "symmetry_number": 0.5, "searched": {"relaxations by the learned potential": 704, "constitutions ranked by DFT": 109, "forms that DFT began to relax": 28}, "other_forms": [{"form": "[VO₂(C₂H₅NO₂)(H₂O)₂]⁺", "spin": "singlet", "shape": "trigonal bipyramidal", "donors": {"carboxyl O of C₂H₅NO₂": 1, "O": 2, "H₂O": 2}, "the_ligands'_movable_protons_are_on": {"amine N": 1}, "free_energy_above_it_with_no_outer_waters_kJ_per_mol": {"ωB97M-V": -7.5, "PBE0-D3(BJ)": -12.6, "r²SCAN-D4": 0.0, "LC-ωPBE-D3(BJ)": -15.5}}, {"form": "[VO(C₂H₅NO₂)(OH)₂]⁺", "spin": "singlet", "shape": "tetrahedral", "donors": {"carboxyl O of C₂H₅NO₂": 1, "OH": 2, "O": 1}, "the_ligands'_movable_protons_are_on": {"amine N": 1}, "free_energy_above_it_with_no_outer_waters_kJ_per_mol": {"ωB97M-V": -7.3, "PBE0-D3(BJ)": -15.7, "r²SCAN-D4": -1.5, "LC-ωPBE-D3(BJ)": -14.3}}], "B3LYP-D4_harmonic_wavenumbers_cm⁻¹": "32 52 71 79 124 136 146 151 163 167 195 205 218 223 265 269 286 287 301 350 375 382 414 506 512 518 591 618 646 666 689 741 758 887 901 1032 1068 1095 1100 1331 1350 1383 1434 1482 1561 1568 1574 1588 1677 3107 3175 3411 3492 3494 3741 3760 3761 3768 3820 3839", "B3LYP-D4_atoms_Å": "V 0.000 0.000 0.000; N -3.111 -3.356 -0.159; C -2.689 -3.018 -1.543; C -1.664 -1.891 -1.584; O -1.340 -1.422 -0.426; O -1.229 -1.523 -2.673; H -3.793 -4.127 -0.162; H -3.550 -2.553 0.314; H -3.578 -2.726 -2.116; H -2.255 -3.917 -2.001; O -0.390 1.065 -1.083; O -1.749 0.459 1.254; O 0.314 -1.604 1.689; O 0.864 0.968 1.257; O 1.329 -0.894 -0.792; H -2.312 -3.648 0.421; H -1.527 0.593 2.190; H -2.405 -0.257 1.231; H -0.378 -2.284 1.684; H 0.306 -1.236 2.587; H 0.883 1.930 1.116; H 1.496 -0.709 -1.732", "forms_compared_with_outer_waters": {"about": "Each is from its own search, and as DFT left it. Their free energies are by ωB97M-V and the learned potential's vibrations, and are unsure by about 10 kJ/mol. ", "forms": [{"form": "[VO(C₂H₅NO₂)(OH)₂(H₂O)₂]⁺", "spin": "singlet", "shape": "octahedral", "donors": {"carboxyl O of C₂H₅NO₂": 1, "O": 1, "H₂O": 2, "OH": 2}, "the_ligands'_movable_protons_are_on": {"amine N": 1}, "free_energy_kJ_per_mol": 0}, {"form": "[VO₂(C₂H₅NO₂)(H₂O)₂]⁺", "spin": "singlet", "shape": "trigonal bipyramidal", "donors": {"carboxyl O of C₂H₅NO₂": 1, "O": 2, "H₂O": 2}, "the_ligands'_movable_protons_are_on": {"amine N": 1}, "free_energy_kJ_per_mol": 14}]}, "its_clusters_with_outer_waters": [{"hydrogen_bonds_given_to_the_outer_waters": 7, "hydrogen_bonds_taken_from_them": 4, "ωB97M-V_charge_on_them_e": 0.32, "B3LYP-D4_bonds_to_the_centre_Å": {"carboxyl O of C₂H₅NO₂": [2.005], "O": [1.571], "OH": [1.797, 1.818], "H₂O": [2.133, 2.322]}, "ωB97M-V_chemical_potential_less_that_with_no_outer_waters_kJ_per_mol": -23.2}], "the_first_cluster's_B3LYP-D4_atoms_Å": "V 0.000 0.000 0.000; N -3.757 -2.546 -0.415; C -3.051 -2.572 -1.711; C -1.765 -1.756 -1.690; O -1.534 -1.150 -0.587; O -1.052 -1.737 -2.703; H -4.639 -3.099 -0.467; H -3.989 -1.564 -0.151; H -3.711 -2.169 -2.492; H -2.807 -3.611 -1.971; O 0.111 0.892 -1.288; O -1.703 1.026 0.771; O -0.344 -1.313 1.884; O 0.915 0.965 1.208; O 1.168 -1.342 -0.378; H -3.150 -2.953 0.328; H -1.762 1.110 1.767; H -2.600 0.694 0.466; H -0.920 -2.107 1.760; H -0.721 -0.823 2.630; H 1.127 1.906 0.933; H 1.569 -1.301 -1.261; O -6.111 1.674 1.218; H -6.807 1.113 1.596; H -5.757 2.164 1.977; O 0.746 1.062 3.926; H 1.016 0.218 4.319; H 0.893 0.954 2.954; O -1.369 3.555 -0.250; H -1.946 4.188 0.204; H -1.557 2.678 0.167; O -0.123 -4.360 -3.048; H -0.848 -4.955 -3.293; H -0.504 -3.458 -3.115; O -1.752 -3.599 1.309; H -1.843 -4.300 1.971; H -1.021 -3.889 0.695; O 1.304 3.477 0.405; H 1.509 4.073 1.142; H 0.361 3.662 0.175; O -2.089 2.974 -2.851; H -2.478 3.761 -3.261; H -1.843 3.255 -1.936; O -3.846 0.885 -2.672; H -3.236 1.662 -2.757; H -4.661 1.153 -3.122; O 0.354 -4.046 -0.296; H 0.167 -4.240 -1.243; H 0.672 -3.116 -0.296; O -1.913 1.346 3.407; H -0.990 1.224 3.747; H -2.440 0.653 3.833; O -4.107 0.253 -0.049; H -4.096 0.525 -1.003; H -4.839 0.752 0.382; O -6.144 -4.087 -0.696; H -6.955 -3.576 -0.545; H -6.208 -4.832 -0.078"}], "run_times": ["a search by a learned potential (OrbMol-v2, with a cheap continuum), with single points by B3LYP-D4 in C-PCM water in PySCF, 6 runs (3 to 22 atoms): 18 to 468 s each on 8 vCPUs (AMD EPYC, Intel Xeon).", "relaxation of the likeliest forms by B3LYP-D4 in C-PCM water, in PySCF, 5 runs (15 to 22 atoms): 231 to 751 s each on 8 vCPUs (AMD EPYC, Intel Xeon).", "a search by a learned potential (OrbMol-v2, with a cheap continuum), with single points and forces by B3LYP-D4 in C-PCM water in PySCF, 3 runs (18 to 25 atoms): 190 to 664 s each on 8 vCPUs (AMD EPYC, Intel Xeon).", "relaxation of the likeliest forms by B3LYP-D4 in C-PCM water, in PySCF, 3 runs (3 to 10 atoms): 17 to 198 s each on 4 vCPUs (AMD EPYC).", "vibrations by B3LYP-D4 in C-PCM water, in PySCF, 4 runs (3 to 12 atoms): 5 to 285 s each on 4 vCPUs (AMD EPYC).", "def2-TZVPD single points in PySCF, in four functionals in SMD water, and in ωB97M-V also in C-PCM and a vacuum, 17 runs (3 to 22 atoms): 11 to 958 s each on 4 vCPUs (AMD EPYC, Intel Xeon).", "vibrations by B3LYP-D4 in C-PCM water, in PySCF, 4 runs (15 to 22 atoms): 181 to 562 s each on 16 vCPUs (AMD EPYC, Intel Xeon).", "a search for forms with more bound waters by a learned potential (OrbMol-v2, with a cheap continuum), with single points by B3LYP-D4 in C-PCM water in PySCF, 2 runs (18 to 25 atoms): 79 to 81 s each on 8 vCPUs (AMD EPYC).", "a search of outer waters by a learned potential (OrbMol-v2, with a cheap continuum), 8 runs (46 to 58 atoms): 616 to 1,175 s each on 32 vCPUs (AMD EPYC, Intel Xeon).", "relaxation with outer waters by B3LYP-D4 in C-PCM water, in PySCF, 13 runs (46 to 58 atoms): 357 to 1,199 s each on 16 vCPUs (AMD EPYC, Intel Xeon).", "a search of outer waters by a learned potential (OrbMol-v2, with a cheap continuum), with a closed-shell stand-in for the centre, 5 runs (51 to 58 atoms): 769 to 1,522 s each on 32 vCPUs (AMD EPYC, Intel Xeon).", "vibrations with outer waters by B3LYP-D4 in C-PCM water, in PySCF, 12 runs (46 to 58 atoms): 1,447 to 2,477 s each on 32 vCPUs (AMD EPYC, Intel Xeon).", "def2-TZVPD single points in PySCF, in three functionals in SMD water, 6 runs (46 to 51 atoms): 569 to 1,316 s each on 16 vCPUs (AMD EPYC, Intel Xeon).", "def2-TZVPD single points in PySCF, in three functionals in SMD water, 2 runs (55 to 58 atoms): 1,008 to 1,324 s each on 32 vCPUs (AMD EPYC, Intel Xeon)."]}